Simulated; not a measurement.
{"material": "amorphous Ba₀.₇Hf₀.₃O₀.₇₉N₀.₃₄ on 4H-SiC", "family": "amorphous insulators on GaN and silicon carbide", "design": {"channel": "4H-SiC", "host": "Ba", "guest": "Hf", "share": 0.3, "nitrogen": 0.3}, "what": "band alignment of amorphous Ba₀.₇Hf₀.₃O₀.₇₉N₀.₃₄ on 4H-SiC(0001)", "method": "The line-up is the mean of 10 stacks in r²SCAN, and the insulator's edges are the median of 6 vibrating cells in dielectric-dependent PBE0. All were quenched with the learned potential PET-MAD. The channel's edges are HSE06's, with spin–orbit coupling. The code is our DFT code, but for the channel's lattice and spin–orbit shift and the permittivity, which are VASP's. The interfaces are abrupt, with no interlayer. A stack has a gap if r²SCAN gives it over 0.3 eV at its one k-point. The others are averaged in, and the barriers are unsound if they are the majority. The optical permittivity is from r²SCAN in VASP.", "check_against_measurements": {"summary": "Barriers for holes were compared with 18 photoemission values from three groups, mostly of simple oxides on GaN. A change of insulator within one group's values was 0.63 eV off, against 1.03 eV for predicting no change, but among the metal oxides alone it was hardly better than predicting no change. Barriers for electrons failed the same check (1.6 eV off, no better than no change), and oxynitrides, the interface's own dipole and the other properties are unchecked.", "properties": {"barrier for holes": {"bar": "missed, with an error in a change of 0.63 eV, where 0.5 was allowed and predicting no change gives 1.03", "least_change_taken_as_resolved": "0.65 eV"}}, "failed": {"barrier for electrons": "an error in a change of 1.63 eV, against a bar of 0.50 and 1.60 for predicting no change"}}, "known_limit": "Against 12 measured cases on GaN and SiC, ten of this method's conduction edges were within about 0.8 eV, as often high as low. MgO's was about 3 eV too low, and that of an oxide of Al and Ti 1.5 eV too high. So a change in the barrier for electrons between insulators was no better than predicting none.", "caveats": ["By our own rule, a cell is partly crystallised if its cations' strongest Bragg peak is over half a perfect crystal's. Glassy ones have 0.15 to 0.4 of it, and some lie between.", "The hybrid's gaps of these glasses can miss those of real films by about 2 eV either way. Silica's is 9.9 eV against a measured 8.9 (Afanas'ev and Stesmans, 2000), and MgO's barriers on GaN are 2.3 eV for holes and 0.1 for electrons, against a measured 1.2 and 2.8 (Supardan and colleagues, 2019)."], "percent_of_stacks_with_a_gap": 60.0, "channel_gap_ev": 3.137, "values": {"electron_barrier_ev": -0.431, "hole_barrier_ev": 0.467, "insulator_gap_ev": 3.173}, "standard_errors_of_sampling": {"electron_barrier_ev": 0.203, "hole_barrier_ev": 0.225, "insulator_gap_ev": 0.16}, "partly_crystallised_but_counted_with_the_rest": {"stacks": "1 of 10", "cells_of_the_glass": "0 of 6"}, "definitions": "The barrier for holes is the channel's valence edge less the insulator's, and that for electrons is the insulator's conduction edge less the channel's. By our own rule, the glass's valence edge passes over one filled level for every 20 anions, which in oxides usually puts it 0.2 to 0.7 eV under the highest, and with nitrogen can put it further. Its conduction edge passes over up to as many empty levels that are spread over fewer than ten atoms.", "run_times": ["r²SCAN and HSE06 on the channel's crystal in our DFT code (8 atoms): 8 s on 16 vCPUs (Intel Xeon).", "melt, quench and vibrations of the glass with PET-MAD, 6 runs (92 atoms): 1,014 to 1,491 s each on 4 vCPUs (AMD EPYC, Intel Xeon).", "r²SCAN relaxation of the glass in our DFT code, 6 runs (92 atoms): 369 to 1,462 s each on 16 vCPUs (Intel Xeon).", "levels of the glass in our DFT code, once with HSE06 and twice with dielectric-dependent PBE0, 6 runs (92 atoms): 585 to 934 s each on 16 vCPUs (Intel Xeon).", "melt and quench of the insulator on the channel with PET-MAD, 10 runs (270 atoms): 1,152 to 1,790 s each on 16 vCPUs (AMD EPYC, Intel Xeon).", "r²SCAN relaxation of the stack in our DFT code, 10 runs (366 atoms): 453 to 1,149 s each on 16 vCPUs (Intel Xeon)."]}